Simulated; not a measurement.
{"formula": "VSi", "space_group": "P2_13", "property": "plasma frequency and Fermi velocity", "method": {"name": "r²SCAN", "program": "The DFT code and BoltzTraP2 26.3.1", "known_error": "In our tests on 28 metals, its plasma frequencies missed the measured ones by 13% in the median and were mostly too high, most of all in the magnets Fe and FeSn, at 1.7 and 2.6 times the measured."}, "notes": ["BoltzTraP2 interpolated the bands from 295 irreducible k-points. The sums over the Fermi surface are at 300 K, without spin–orbit coupling. The plasma frequency is Drude's, unscreened. All electrons are taken to have one mean free path λ, which isn't calculated. Correlations that make electrons heavier are left out."], "structure": {"cell": {"a": 4.711}, "sites": [["V", "4a", 0.1115, 0.1115, 0.1115], ["Si", "4a", 0.4027, 0.4027, 0.4027]], "relaxed_in": "r²SCAN", "starting_structure": "a calculated one from the Open Quantum Materials Database"}, "values": {"plasma_frequency_eV": 3.62, "rms_fermi_velocity_1e5_m_per_s": 3.91, "resistivity_times_mean_free_path_1e-16_ohm_m2": 15.0}, "ground_state": {"method": "r²SCAN", "program": "dft", "energy_above_hull_meV_per_atom": 104, "magnetic_order": "none"}, "notes_on_the_results": {"notes": ["On their own k-mesh, these sums have 0.43 states per eV and atom at the Fermi level."]}, "run_times": {"this_property": ["r²SCAN single point with band energies, 2 runs (8 atoms, 432 k-points): 9 s (bands at 48 k-points) and 12 s (bands at 121 k-points) on 4 vCPUs (AMD EPYC).", "r²SCAN single point with band energies, 3 runs (8 atoms, 432 k-points): from 9 s (bands at 295 k-points) to 13 s (bands at 320 k-points) on 16 vCPUs (AMD EPYC), summing to 35 s.", "BoltzTraP2, band interpolation and Boltzmann transport, 3 runs (8 atoms, 8 bands): from 4 s (48 irreducible k-points) to 6 s (295 irreducible k-points) on 4 vCPUs (AMD EPYC), summing to 14 s.", "Together these used 12 vCPU-minutes."]}}